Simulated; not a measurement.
{"formula": "Nb4C3", "space_group": "R3m", "property": "plasma frequency and Fermi velocity", "method": {"name": "r²SCAN", "program": "The DFT code and BoltzTraP2 26.3.1", "known_error": "In our tests on 28 metals, its plasma frequencies missed the measured ones by 13% in the median and were mostly too high, most of all in the magnets Fe and FeSn, at 1.7 and 2.6 times the measured."}, "notes": ["BoltzTraP2 interpolated the bands from 1909 irreducible k-points. The sums over the Fermi surface are at 300 K, without spin–orbit coupling. The plasma frequency is Drude's, unscreened. All electrons are taken to have one mean free path λ, which isn't calculated. Correlations that make electrons heavier are left out."], "caution": "The crystal's structure or ground state is in some doubt; see the notes after the results.", "values": {"plasma_frequency_eV": 2.54, "rms_fermi_velocity_1e5_m_per_s": 2.88, "resistivity_times_mean_free_path_1e-16_ohm_m2": 23.6, "lowest_plasma_frequency_eV": 2.24, "highest_plasma_frequency_eV": 2.67, "resistivity_times_mean_free_path_along_best_axis_1e-16_ohm_m2": 20.7, "resistivity_times_mean_free_path_along_worst_axis_1e-16_ohm_m2": 32.5}, "structure": {"cell": {"a": 3.14, "c": 30.751}, "sites": [["Nb", "3a", 0, 0, 0], ["Nb", "3a", 0, 0, 0.1646], ["Nb", "3a", 0, 0, 0.416], ["Nb", "3a", 0, 0, 0.5853], ["C", "3a", 0, 0, 0.2939], ["C", "3a", 0, 0, 0.7867], ["C", "3a", 0, 0, 0.8756]], "relaxed_in": "r²SCAN", "starting_structure": "a calculated one from the Materials Project"}, "ground_state": {"method": "r²SCAN", "program": "dft", "energy_above_hull_meV_per_atom": 84, "magnetic_order": "none"}, "notes_on_the_results": {"notes": ["The plasma frequency is 2.67 eV in the ab plane and 2.24 along c, with a root mean square of 2.54. On their own k-mesh, these sums have 0.37 states per eV and atom at the Fermi level.", "The resistivity times λ is 20.7 × 10⁻¹⁶ Ω m² in the ab plane and 32.5 along c, with a harmonic mean of 23.6.", "The remaining notes are on the crystal's structure and ground state.", "Another structure of this formula, one from the Materials Project in space group R-3m, lies 32 meV per atom below the crystal."]}, "run_times": {"this_property": ["r²SCAN single point with band energies, 2 runs (7 atoms, 675 k-points): 12 s (bands at 111 k-points) and 17 s (bands at 264 k-points) on 4 vCPUs (AMD EPYC).", "r²SCAN single point with band energies, 5 runs (7 atoms, 675 k-points): from 9 s (bands at 320 k-points) to 31 s (bands at 1,909 k-points) on 16 vCPUs (AMD EPYC), summing to 72 s.", "BoltzTraP2, band interpolation and Boltzmann transport, 4 runs (7 atoms, 5 bands): from 4 s (111 irreducible k-points) to 22 s (1,909 irreducible k-points) on 4 vCPUs (AMD EPYC), summing to 36 s.", "Together these used 24 vCPU-minutes."]}}